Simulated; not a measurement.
{"formula": "PtAuF6", "space_group": "P-1", "property": "relaxed structure and formation energy", "method": {"name": "r²SCAN", "program": "our DFT code", "known_error": "On layered and molecular crystals in our tests, it missed measured formation enthalpies by 0.09 eV per atom on average, and without dispersion forces made volumes 4% too large. Its competing phases and elements may have used any of our builds. Put on one zero, their energies agreed within 0.13 meV per atom in nine of ten, but about one magnetic run in fifty ended in another state."}, "notes": ["The values with spin–orbit coupling rest on a further run, with no atom moved and the spins started along c. All the others leave it out. In our tests on six compounds, our DFT code and VASP differed by 0.01 eV per atom on average in the coupling's effect on the formation energy.", "The hull is built from a list of measured and predicted phases of these elements, in the same method. Most of those were relaxed by a learned potential and then loosely by DFT, which in a few left the potential's cell as it was.", "In our tests the cohesive energies of 22 transition metals missed by 0.4 eV per atom on average, and a compound carries its elements' errors in proportion.", "A label such as F1 counts that element's sites, in the structure's order.", "The formation energy is relative to fcc Pt, fcc Au and F₂ molecules.", "Its gap is called direct or indirect in the zone of the magnetic cell, which is twice as large as the crystal's primitive cell and folds its bands.", "r²SCAN can choose the wrong magnetic order, or give one to a crystal that really has none."], "caution": "Some of these results are doubtful; see the notes after them.", "structure": {"cell": {"a": 4.901, "b": 5.062, "c": 5.364, "alpha": 92.19, "beta": 108.13, "gamma": 115.92}, "sites": [["Pt", "1a", 0, 0, 0], ["Au", "1g", 0, 0.5, 0.5], ["F", "2i", 0.1529, 0.7579, 0.2193], ["F", "2i", 0.1948, 0.9346, 0.7536], ["F", "2i", 0.3928, 0.3538, 0.2236]], "relaxed_in": "r²SCAN", "before_relaxation": {"source": "a calculated one from the Open Quantum Materials Database", "space_group": "R-3", "cell": {"a": 4.93, "c": 13.651}, "sites": [["Pt", "3a", 0, 0, 0], ["Au", "3b", 0, 0, 0.5], ["F", "18f", 0.0191, 0.3916, 0.4132]]}}, "values": {"formation_energy_eV_per_atom": -1.306, "energy_above_hull_meV_per_atom": 8, "cohesive_energy_eV_per_atom": 3.1, "band_gap_eV": 0.93, "gap_is_direct": false, "least_direct_gap_eV": 0.96, "density_g_per_cm3": 7.55, "volume_Å3_per_atom": 13.92, "magnetic_order": "antiferromagnetic", "kind_of_order_is_decided_in_this_method": true, "net_moment_μB_per_formula_unit": 0.0, "formation_energy_with_spin_orbit_eV_per_atom": -1.325, "band_gap_with_spin_orbit_eV": 0.84, "dimensions_of_bonding": 2, "is_polar": false, "nearest_neighbours_Å": {"Pt–F": 1.93, "Au–F": 2.13}, "neighbours": {"Pt": "6 F (2 at 1.93 and 4 at 1.95 Å) [PtF₆ octahedron, angles 86 to 94°]", "Au": "6 F (2 at 2.13, 2 at 2.17 and 2 at 2.62 Å) [AuF₄ square, angles 84 to 96°; 2 more F at 3.06 Å]", "F1": "1 Pt at 1.95 Å and 1 Au at 2.13 Å (Pt–F–Au 134°)", "F2": "1 Pt at 1.95 Å and 1 Au at 2.17 Å (Pt–F–Au 123°)", "F3": "1 Pt at 1.93 Å and 1 Au at 2.62 Å (Pt–F–Au 138°)"}, "shortest_distances_of_other_pairs_Å": {"Pt–Au": 3.62}, "lowest_mixture_of_other_formulas": [{"formula": "PtF4", "space_group": "Fdd2", "share_of_atoms": 0.625, "formation_energy_eV_per_atom": -1.44, "structure_is_from": "the Materials Project"}, {"formula": "Au3F8", "space_group": "P2_1/c", "share_of_atoms": 0.344, "formation_energy_eV_per_atom": -1.132, "structure_is_from": "the Materials Project"}, {"formula": "Au", "share_of_atoms": 0.031}], "energy_above_that_mixture_meV_per_atom": -17}, "notes_on_the_results": {"notes": ["DFT reaches this structure both by itself and after a learned potential has taken the relaxation's first steps. No distortion of lower symmetry was looked for, except any that an order of spins or orbitals brings, so the crystal may be unstable against one.", "The crystal's relaxation began in space group R-3 with 8 atoms in the primitive cell, and didn't keep that symmetry.", "Through its 6 F, Pt shares corners with 6 Au. Through its 6 F, Au shares corners with 6 Pt.", "The strongest bonds, judged by their lengths, form layers, and the shortest contact between those is Au–F at 2.62 Å.", "The crystal lies 8 meV per atom above another structure of this formula, one built by analogy with a form of CuPtF₆, in space group P-1 too but with its atoms arranged differently. That structure has a formation energy of −1.314 eV per atom and 14.0 Å³ per atom, and is listed with 16 atoms in its primitive cell. On its own mesh of k-points, that structure's gap is 1.0 eV in r²SCAN (a full calculation may find another magnetic order, and a gap that differs by about 1 eV).", "Without a U, the gap in r²SCAN of a compound with moments on an open d shell can be several times too narrow."]}, "run_times": {"relaxation_and_ground_state": ["The learned potential PET-MAD, first guess at the structure, which DFT may not use (8 atoms): 19 s on 4 vCPUs (AMD EPYC).", "Our DFT code, r²SCAN single point, 12 runs (8 atoms): from 6 s (245 k-points, light settings) to 14 s (392 k-points, spin-polarised, light settings) on 4 vCPUs (AMD EPYC), summing to 1.9 min.", "Our DFT code, r²SCAN single point, 16 runs (spin-polarised): from 5 s (8 atoms, 196 k-points, light settings) to 39 s (32 atoms, 100 k-points, light settings) on 16 vCPUs (AMD EPYC), summing to 4.1 min.", "Our DFT code, r²SCAN relaxation, 12 runs (spin-polarised): from 5 s (8 atoms, 162 k-points, 2 steps) to 2.7 min (32 atoms, 96 k-points, 18 steps) on 16 vCPUs (AMD EPYC), summing to 7.9 min.", "Our DFT code, r²SCAN single point with band energies, 4 runs (16 atoms, spin-polarised): from 9 s (60 k-points, bands at 15 k-points) to 32 s (256 k-points, bands at 306 k-points) on 16 vCPUs (AMD EPYC), summing to 86 s.", "Our DFT code, r²SCAN+SOC single point with band energies (16 atoms, 60 k-points, bands at 15 k-points): 26 s on 16 vCPUs (AMD EPYC).", "Together these used 3.9 vCPU-hours."]}}